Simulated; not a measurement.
{"material": "amorphous Sn₀.₈Hf₀.₂O₂ on GaN", "family": "amorphous insulators on GaN and silicon carbide", "design": {"channel": "GaN", "host": "Sn", "guest": "Hf", "share": 0.2, "nitrogen": 0}, "what": "band alignment of amorphous Sn₀.₈Hf₀.₂O₂ on GaN(0001)", "method": "The line-up is the mean of 10 stacks in r²SCAN, and the insulator's edges are the median of 6 vibrating cells in dielectric-dependent PBE0. All were quenched with the learned potential PET-MAD. The channel's edges are HSE06's, with spin–orbit coupling. The code is our DFT code, but for the channel's lattice and spin–orbit shift and the permittivity, which are VASP's. The interfaces are abrupt, with no interlayer. A stack has a gap if r²SCAN gives it over 0.3 eV at its one k-point. The others are averaged in, and the barriers are unsound if they are the majority. The optical permittivity is from r²SCAN in VASP.", "check_against_measurements": {"summary": "Barriers for holes were compared with 18 photoemission values from three groups, mostly of simple oxides on GaN. A change of insulator within one group's values was 0.63 eV off, against 1.03 eV for predicting no change, but among the metal oxides alone it was hardly better than predicting no change. Barriers for electrons failed the same check (1.6 eV off, no better than no change), and oxynitrides, the interface's own dipole and the other properties are unchecked.", "properties": {"barrier for holes": {"bar": "missed, with an error in a change of 0.63 eV, where 0.5 was allowed and predicting no change gives 1.03", "least_change_taken_as_resolved": "0.65 eV"}}, "failed": {"barrier for electrons": "an error in a change of 1.63 eV, against a bar of 0.50 and 1.60 for predicting no change"}}, "known_limit": "Against 12 measured cases on GaN and SiC, ten of this method's conduction edges were within about 0.8 eV, as often high as low. MgO's was about 3 eV too low, and that of an oxide of Al and Ti 1.5 eV too high. So a change in the barrier for electrons between insulators was no better than predicting none.", "caveats": ["By our own rule, a cell is partly crystallised if its cations' strongest Bragg peak is over half a perfect crystal's. Glassy ones have 0.15 to 0.4 of it, and some lie between.", "The hybrid's gaps of these glasses can miss those of real films by about 2 eV either way. Silica's is 9.9 eV against a measured 8.9 (Afanas'ev and Stesmans, 2000), and MgO's barriers on GaN are 2.3 eV for holes and 0.1 for electrons, against a measured 1.2 and 2.8 (Supardan and colleagues, 2019)."], "percent_of_stacks_with_a_gap": 100.0, "channel_gap_ev": 3.154, "values": {"electron_barrier_ev": -0.721, "hole_barrier_ev": 1.169, "insulator_gap_ev": 3.603, "density_g_cm3": 6.686, "optical_permittivity": 3.989}, "standard_errors_of_sampling": {"electron_barrier_ev": 0.129, "hole_barrier_ev": 0.126, "insulator_gap_ev": 0.111, "density_g_cm3": 0.09, "optical_permittivity": 0.071}, "partly_crystallised_but_counted_with_the_rest": {"stacks": "0 of 10", "cells_of_the_glass": "0 of 6"}, "definitions": "The barrier for holes is the channel's valence edge less the insulator's, and that for electrons is the insulator's conduction edge less the channel's. By our own rule, the glass's valence edge passes over one filled level for every 20 anions, which in oxides usually puts it 0.2 to 0.7 eV under the highest, and with nitrogen can put it further. Its conduction edge passes over up to as many empty levels that are spread over fewer than ten atoms.", "run_times": ["r²SCAN and HSE06 on the channel's crystal in our DFT code (4 atoms): 11 s on 16 vCPUs (Intel Xeon).", "melt, quench and vibrations of the glass with PET-MAD, 6 runs (105 atoms): 2,421 to 2,535 s each on 4 vCPUs (AMD EPYC).", "r²SCAN relaxation of the glass in our DFT code, 6 runs (105 atoms): 154 to 639 s each on 16 vCPUs (AMD EPYC, Intel Xeon).", "levels of the glass in our DFT code, once with HSE06 and twice with dielectric-dependent PBE0, 6 runs (105 atoms): 308 to 719 s each on 16 vCPUs (AMD EPYC, Intel Xeon).", "melt and quench of the insulator on the channel with PET-MAD, 10 runs (297 atoms): 724 to 1,535 s each on 16 vCPUs (AMD EPYC, Intel Xeon).", "r²SCAN relaxation of the stack in our DFT code, 10 runs (387 atoms): 436 to 2,059 s each on 16 vCPUs (AMD EPYC, Intel Xeon)."]}